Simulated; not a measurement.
{"formula": "RbVOF3", "space_group": "Pbam", "property": "refractive index and optical absorption", "method": {"name": "r²SCAN+U by independent particles, moved to HSE06's gap, without excitons, local fields, phonons or spin–orbit coupling", "program": "dft", "known_error": "We have no test on magnets, and in our tests on 54 other crystals with direct gaps over 1.2 eV, it missed the refractive index measured below the gap by 3% on average."}, "notes": ["In a magnet one shift for all transitions is crude, and those within an ion's own shell, which colour many such crystals, are missing.", "The onsets share the error of HSE06's gap. In our tests on seven magnetic oxides of Ti or V, HSE06's gap was 0.9 to 2.2 eV wider than the measured one.", "The remaining notes are on the crystal's structure and ground state.", "In our tests on five chlorides and bromides, the gap in r²SCAN with a U was up to 1.5 eV too narrow. We have tested no fluoride, whose gap may be several eV too narrow.", "r²SCAN+U can choose the wrong magnetic order, or give one to a crystal that really has none.", "A U can give moments to a compound with one d electron that really has none, as it does the metal SrVO₃, and VO₂, whose ions really pair."], "structure": {"cell": {"a": 6.746, "b": 14.847, "c": 3.87}, "sites": [["Rb", "4g", 0.193, 0.1682, 0], ["V", "4h", 0.1569, 0.4127, 0.5], ["O", "4h", 0.1114, 0.891, 0.5], ["F", "4g", 0.1101, 0.4145, 0], ["F", "4h", 0.0325, 0.2985, 0.5], ["F", "4h", 0.1553, 0.5438, 0.5]], "relaxed_in": "r²SCAN+U (U = 1 eV on V)", "starting_structure": "a calculated one from the Materials Project"}, "values": {"refractive_index_at_long_wavelengths": 1.57, "electronic_permittivity": 2.46, "refractive_index_at_589_nm": 1.59, "refractive_index_at_589_nm_by_polarisation": {"along a": 1.74, "along b": 1.52, "along c": 1.49}, "birefringence_at_long_wavelengths": 0.229, "birefringence_at_589_nm": 0.244, "abbe_number": 50, "onset_of_direct_absorption_at_1_per_μm_eV": 4.4, "onset_above_band_gap_eV": 0.0, "onset_of_direct_absorption_at_10_per_μm_eV": 5.77, "direct_absorption_at_589_nm_per_μm": 0, "efficiency_of_an_ideal_solar_cell_0.5_μm_thick_by_direct_absorption_percent": 0.0}, "ground_state": {"method": "r²SCAN+U", "program": "dft", "energy_above_hull_meV_per_atom": 3, "magnetic_order": "antiferromagnetic"}, "notes_on_the_results": {"notes": ["Every transition is moved up by 1.83 eV, which makes the least direct gap 4.40 eV, as in HSE06. That is also its band gap.", "The transition across r²SCAN+U's least direct gap is forbidden or nearly so: its Kane energy 2|p|²/m is under 0.01 eV. The first transition at that point whose mean Kane energy is 1 eV or more lies 2.76 eV higher.", "Some polarisation reaches 1 per μm at 4.40 eV, and each has done so by 5.48 eV. But they don't all reach it at once until 7.06 eV. By axis, it is first reached at 4.40 eV along a, 4.40 eV along b and 5.48 eV along c.", "Up to 11 eV, the mean ε₂, smoothed, has 7 peaks, of which the lowest in energy and the most prominent are 0.29 at 5.8 eV, 3.6 at 7.2 eV, 2.5 at 8.1 eV and 3.4 at 9.4 eV."]}, "run_times": {"this_property": ["HSE06 single point with band energies (48 atoms, 12 k-points, bands at 4 k-points, spin-polarised): 2.9 min on 32 vCPUs (AMD EPYC).", "r²SCAN+U single point with independent-particle optics, 2 runs (48 atoms, 75 k-points, spin-polarised): 2.4 min (1 k-point for the optics, 119 empty bands) and 90 min (198 empty bands) on 16 vCPUs (AMD EPYC).", "Together these used 26 vCPU-hours."]}}